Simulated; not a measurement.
{"formula": "MgFe(CO3)2", "space_group": "P-1", "property": "electronic permittivity and Born charges", "method": {"name": "HSE06 perturbation theory, with the ions held, on the structure from r²SCAN+U (U = 2.5 eV on Fe), in its magnetic order", "program": "dft", "known_error": "In our tests of HSE06 on 15 magnetic insulators, beside four in which it gave no value or didn't finish, the electronic permittivity was typically 6% from the measured one, and no crystal's mean error was much over 10%, except in two compounds of Eu, whose values were 20 and 51% too high."}, "notes": ["The indices and the reflectance, at normal incidence, hold well below the gap and above the vibrations, and the polarisability is by Clausius and Mossotti's relation. A single permittivity is a mean over directions, and the single index and the reflectance follow from the mean electronic permittivity. The principal indices are listed lowest first, and the birefringence is their spread.", "Tensors have x along a and y in the plane of a and b, and a Born tensor is that of the atom at its site's listed position, with a row for each direction of the field. An element's sites are numbered in the structure's order.", "The structure's stability wasn't tested in HSE06.", "The remaining notes are on the crystal's structure and ground state.", "The crystal's structure is within 0.1 Å of space group R-3.", "In our tests on oxides, the gap in r²SCAN with a U missed measured ones by 0.5 eV on average, and was about as often too wide as too narrow.", "r²SCAN+U can choose the wrong magnetic order, or give one to a crystal that really has none.", "With a U, an order of the d orbitals can distort a crystal far more than it really does."], "caution": "The crystal's structure or ground state is in some doubt; see the notes after the results.", "structure": {"cell": {"a": 4.648, "b": 4.678, "c": 5.712, "alpha": 90.54, "beta": 113.68, "gamma": 119.73}, "sites": [["Mg", "1a", 0, 0, 0], ["Fe", "1g", 0, 0.5, 0.5], ["C", "2i", 0.496, 0.7484, 0.2454], ["O", "2i", 0.2249, 0.2449, 0.7552], ["O", "2i", 0.2246, 0.4709, 0.2464], ["O", "2i", 0.4863, 0.0179, 0.2447]], "relaxed_in": "r²SCAN+U (U = 2.5 eV on Fe)", "starting_structure": "a calculated one from the Materials Project"}, "values": {"electronic_permittivity": 2.9, "refractive_index": 1.7, "principal_refractive_indices": [1.563, 1.764, 1.773], "birefringence": 0.21, "reflectance_below_the_gap": 0.068, "electronic_polarisability_Å3_per_formula_unit": 8.82, "electronic_permittivity_tensor": [[3.14, 0, -0.01], [0, 3.11, 0.01], [-0.01, 0.01, 2.44]], "born_charges_e": [{"site": "Mg", "mean": 2.29, "tensor": [[2.32, 0.23, 0], [-0.24, 2.32, 0.01], [0, 0, 2.24]]}, {"site": "Fe", "mean": 2.39, "tensor": [[2.55, -0.26, -0.08], [0.31, 2.42, -0.05], [-0.06, -0.04, 2.19]]}, {"site": "C", "mean": 2.36, "tensor": [[3.31, 0.23, -0.02], [-0.23, 3.26, 0.01], [-0.01, -0.01, 0.51]]}, {"site": "O1", "mean": -1.57, "tensor": [[-2.59, 0.01, -0.07], [0.15, -1.23, 0.23], [0, 0.17, -0.9]]}, {"site": "O2", "mean": -1.58, "tensor": [[-1.67, -0.68, 0.26], [-0.54, -2.16, -0.02], [0.18, -0.05, -0.91]]}, {"site": "O3", "mean": -1.55, "tensor": [[-1.48, 0.46, -0.13], [0.58, -2.25, -0.19], [-0.13, -0.09, -0.92]]}]}, "ground_state": {"method": "r²SCAN+U", "program": "dft", "energy_above_hull_meV_per_atom": 0, "magnetic_order": "antiferromagnetic", "kind_of_order_is_decided_in_this_method": false}, "notes_on_the_results": {"notes": ["The remaining notes are on the crystal's structure and ground state.", "The crystal's relaxation began in space group R-3 with 10 atoms in the primitive cell, and didn't keep that symmetry.", "The magnetic order is undecided, since the lowest states are too close to rank with confidence.", "The gap depends on the order: in r²SCAN+U and on the same k-points, another state, with a net moment of 4.0 μB per formula unit, has a gap that is 0.20 eV narrower."]}, "run_times": {"this_property": ["HSE06 single point, with its SCF unconverged (20 atoms, 18 k-points, spin-polarised): 39 s on 16 vCPUs (AMD EPYC).", "HSE06 single point (20 atoms, 18 k-points, spin-polarised): 6.4 min on 16 vCPUs (AMD EPYC).", "HSE06 DFPT permittivity and Born charges with their ground state (20 atoms, 18 k-points, further k-points of its own for the field's response, spin-polarised): 3.3 min on 16 vCPUs (AMD EPYC).", "Together these used 2.7 vCPU-hours."]}}